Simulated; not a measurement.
{"formula": "Ba3SrCu2", "space_group": "C2/m", "property": "magnetic ground state among collinear orders", "method": {"name": "r²SCAN+rVV10", "program": "dft", "known_error": "On metals with no moment on V to Ni or in an f shell in our tests, it told rightly whether a magnet has a net moment or is an antiferromagnet in 4 of 7, gave moments to 7 of 18 that have no magnetic order, and made weak magnets' moments several times too large. Its competing phases and elements may have used any of our builds. Put on one zero, their energies agreed within 0.13 meV per atom in nine of ten, but about one magnetic run in fifty ended in another state."}, "notes": ["The moments are spins alone, and a site's is that within a sphere whose radius is about 0.4 of its atom's shortest bond.", "A label such as Ba1 counts that element's sites, in the structure's order.", "The polarisation is averaged over about 0.1 eV.", "r²SCAN+rVV10 can give a metal moments that are too large, or that the real one lacks, and can choose the wrong order."], "caution": "Some of these results are doubtful; see the notes after them.", "values": {"magnetic_order": "ferromagnetic", "kind_of_order_is_decided_in_this_method": true, "net_moment_μB_per_formula_unit": 0.26, "magnetisation_T": 0.012, "site_moments_μB": {"Ba1": 0.03, "Ba2": [0.05, -0.05]}, "spin_polarisation_at_fermi_level_percent": 2, "list_of_orders": [{"order": "parallel spins", "energy_meV_per_magnetic_atom": -4.1}, {"order": "parallel spins with another filling of the orbitals", "energy_meV_per_magnetic_atom": 8.3}, {"order": "no moments", "energy_meV_per_magnetic_atom": 63}]}, "structure": {"cell": {"a": 19.877, "b": 4.422, "c": 14.473, "beta": 126.25}, "sites": [["Ba", "4i", 0.0873, 0, 0.451], ["Ba", "4i", 0.0901, 0, 0.9459], ["Ba", "4i", 0.3381, 0, 0.7383], ["Sr", "4i", 0.3368, 0, 0.2325], ["Cu", "4i", 0.2599, 0, 0.4724], ["Cu", "4i", 0.2599, 0, 0.9712]], "relaxed_in": "r²SCAN+rVV10", "starting_structure": "a calculated one from the Alexandria database"}, "ground_state": {"method": "r²SCAN+rVV10", "program": "dft", "energy_above_hull_meV_per_atom": 24}, "notes_on_the_results": {"notes": ["By their coarse meshes of k-points, the list's energies can be several meV off.", "This is the lowest state found from seven collinear starts. The list's distances and energies, per magnetic atom, are from rougher runs with fewer k-points, on the structure to which parallel spins first relaxed. The lowest of them is this state. The atoms that count as magnetic here are half of the Ba.", "Parallel spins gain 4.2 meV per magnetic atom by a distortion that changes the crystal's symmetry, to which an opposed start led. No other order was obtained there, so none is compared with it.", "A distortion to a lower symmetry shifts atoms by up to 0.01 Å, which is averaged out in the structure that is given."]}}